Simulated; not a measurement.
{"formula": "YMnAlO5", "space_group": "Pbam", "property": "surface energy and band edges", "of": {"face": "(0 1 0)", "termination": "half a plane of Y, with half a plane of O at 0.33 Å, half a plane of O at 1.02 Å, half a plane of Y at 1.35 Å and Al at 1.58 Å beneath it as cut"}, "method": {"name": "r²SCAN+U (U = 1.7 eV on Mn) on a slab, with HSE06 for the band edges that are marked so", "program": "dft", "known_error": "Magnets with a gap are untested, and on ten faces of other crystals ionisation energies were on average 0.8 eV too low in r²SCAN and 0.4 eV off in HSE06, and up to 1.7 and 1.1 too low. No slab in those tests had a U."}, "notes": ["The slab was started in the crystal's magnetic order, and no other was tried at the face.", "The band edges are the crystal's own, and leave out the face's states in the gap.", "The moments are sizes, for each element's outermost atoms, however deep those lie. Each is within a sphere whose radius is about 0.4 of its atom's shortest bond, so a change in that bond at the face changes the value by that alone.", "The cut isn't flat, but goes round some atoms.", "The cut breaks 9.9 Y–O (2.31 to 2.39 Å), 5.0 Al–O (1.86 Å) and 5.0 Mn–O (1.90 Å) bonds per nm², for the two new faces together.", "With a U, the d or f electrons at a face may have several states, and no other was sought.", "The slab is bare and stoichiometric. A learned potential (PET-OMat) chose its cut and starting positions, from which r²SCAN+U relaxed it, with its middle held. A reconstruction may have been missed.", "The remaining notes are on the crystal's structure and ground state.", "In our tests on oxides, the gap in r²SCAN with a U missed measured ones by 0.5 eV on average, and was about as often too wide as too narrow.", "r²SCAN+U can choose the wrong magnetic order, or give one to a crystal that really has none."], "values": {"surface_energy_J_per_m2": 1.6, "ionisation_energy_eV": 5.84, "electron_affinity_eV": 3.22, "ionisation_energy_hse06_eV": 6.58, "electron_affinity_hse06_eV": 2.8, "gap_at_face_eV": 1.13, "filled_surface_states_above_valence_top_eV": 0.81, "empty_surface_states_below_conduction_bottom_eV": 0.68, "tensile_surface_stress_averaged_over_directions_N_per_m": -0.1, "outer_atoms_move_out_from_slab_middle_A": {"Y": -0.23}, "moment_within_spheres_of_topmost_atoms_μB": {"Mn": 2.5}, "their_moment_within_spheres_in_the_crystal_μB": {"Mn": 2.57}}, "structure": {"cell": {"a": 7.208, "b": 8.365, "c": 5.587}, "sites": [["Y", "4g", 0.1339, 0.331, 0], ["Mn", "4e", 0, 0, 0.2551], ["Al", "4h", 0.1067, 0.6419, 0.5], ["O", "4f", 0, 0.5, 0.2797], ["O", "4g", 0.1614, 0.0557, 0], ["O", "4h", 0.1587, 0.0704, 0.5], ["O", "8i", 0.1041, 0.791, 0.2521]], "relaxed_in": "r²SCAN+U (U = 1.7 eV on Mn)", "starting_structure": "a guess, made by putting other elements into another crystal's structure, and relaxing or resizing it with learned potentials", "slab": {"atoms": 192, "thickness_A": 25.1, "surface_cell": {"a": 7.21, "b": 11.17, "gamma": 90.0}}}, "ground_state": {"method": "r²SCAN+U", "program": "dft", "energy_above_hull_meV_per_atom": 0, "magnetic_order": "antiferromagnetic"}, "run_times": {"this_property": ["The learned potential PET-OMat, first guess at the structure, which DFT may not use (64 atoms): 16 s on 4 vCPUs (Intel Xeon).", "The learned potential PET-OMat, screening and relaxations of candidate slabs, 6 runs: from 9 s (at most 96 atoms) to 12 min (at most 200 atoms, 8 faces) on 16 vCPUs, summing to 23 min.", "r²SCAN+U relaxation in a fixed cell, 5 runs (spin-polarised, cell with vacuum): from 97 s (128 atoms, 4 k-points, 6 steps) to 7.9 min (192 atoms, 4 k-points, 6 steps) on 16 vCPUs (AMD EPYC), summing to 21 min.", "r²SCAN+U relaxation in a fixed cell (320 atoms, 4 k-points, spin-polarised, cell with vacuum, 6 steps): 9.6 min on 32 vCPUs (Intel Xeon).", "r²SCAN+U single point, 12 runs (spin-polarised): from 22 s (64 atoms, 16 k-points) to 10 min (320 atoms, 4 k-points, cell with vacuum) on 16 vCPUs, summing to 24 min.", "r²SCAN+U single point with band energies, 4 runs (spin-polarised): from 50 s (64 atoms, 12 k-points, bands at 1 k-point) to 28 min (320 atoms, 4 k-points, bands at 14 k-points, cell with vacuum) on 16 vCPUs (AMD EPYC), summing to 41 min.", "HSE06 single point with band energies (64 atoms, 12 k-points, bands at 4 k-points, spin-polarised): 1.8 min on 32 vCPUs (AMD EPYC).", "HSE06 single point, 3 runs (spin-polarised, cell with vacuum): from 4.9 min (192 atoms, 1 k-point) to 9.8 min (128 atoms, 4 k-points) on 16 vCPUs, summing to 25 min.", "Together these used 42 vCPU-hours.", "These runs were for 3 cuts of its faces together."]}}